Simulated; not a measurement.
{"formula": "AgNiIrF6", "space_group": "P-31c", "property": "lattice thermal conductivity", "of": {"temperature_K": 600}, "method": {"name": "the phonons' Boltzmann equation with three-phonon, four-phonon and isotope scattering but none by spins, and wave-like tunnelling between branches, on forces from r²SCAN+U", "program": "The DFT code, phono3py 4.13 and FourPhonon 1.3, with our own scripts for the force constants", "known_error": "In our test of r²SCAN near 300 K on 7 crystals with such strongly damped phonons, it was typically a factor of 1.4 from the measured value, and mostly too low. None of those was a metal or a magnet, or held hydrogen."}, "notes": ["The crystal is taken as perfectly ordered, and any mixing of its elements on one kind of site, as in a solid solution, would usually lower the conductivity, and greatly if their masses differ widely.", "The conductivity is a mean over directions, for the perfect lattice as it is at 0 K, whether or not that survives to this temperature.", "The force constants were fitted to the forces in 78 randomly displaced supercells, with Born charges found by perturbation theory with PBEsol+U, on the crystal as relaxed in that, with a U of 6.2 eV on Ni.", "The forces are those of the antiferromagnetic state that was calculated, at 0 K. Heat that the spins carry is left out, and so is their scattering of phonons. That scattering would lower the lattice's part, above all where the spins are disordered. In our test at 300 K, MnF₂, MnO and MnTe, and NiO and Fe₂O₃ with a U, came out at 0.7 to 1.4 times their measured conductivities, but Cr₂O₃ at 3.4 times.", "The strongest bonds set the cubic forces' share, which says little of a loosely held atom.", "The carriers' medians are weighted by the heat that each mode carries, and that of the free path needn't be the product of the other two. These medians follow whichever modes still carry the heat, so more scattering can raise them.", "The carriers' speed along a direction is only its part that way, and the figures that name no direction are of the mean.", "Branches are counted from the lowest at each wavevector.", "The phonons' mesh has 405 wavevectors, and a listed mode's share of the heat is that of all its equivalent wavevectors together. The modes nearest Γ also stand for the longer waves that the mesh misses, so their shares, and those of the lowest frequencies, depend on the mesh. The four-phonon rates are sampled at random, so the lifetime and share of a mode that is scattered mostly that way can be far off.", "Tunnelling between branches is in the conductivity, and is left out of the shares of the heat and of the medians.", "The heat capacity and the diffusivity too are the vibrations' alone.", "Wavevectors q are in the reciprocal axes of the conventional cell.", "The values leave out spin–orbit coupling.", "The remaining notes are on the crystal's structure and ground state.", "In our tests on five chlorides and bromides, the gap in r²SCAN with a U was up to 1.5 eV too narrow. We have tested no fluoride, whose gap may be several eV too narrow.", "With spin–orbit coupling a gap in r²SCAN+U is usually too narrow, so it needn't be nearer the real one than the gap without.", "r²SCAN+U can choose the wrong magnetic order, or give one to a crystal that really has none."], "caution": "Some of these results are doubtful; see the notes after them.", "values": {"conductivity_W_per_m_K": 1.1, "conductivity_by_axis_W_per_m_K": {"a": 1.4, "b": 1.4, "c": 0.56}, "isotopically_pure_conductivity_W_per_m_K": 1.1, "conductivity_in_100_nm_grains_W_per_m_K": 1.1, "conductivity_by_axis_within_one_100_nm_grain_W_per_m_K": {"a": 1.3, "b": 1.3, "c": 0.52}, "frequency_below_which_heat_is_carried_in_100_nm_grains_cm-1": {"50%": 48, "90%": 151}, "percent_of_heat_by_the_lowest_three_branches_in_100_nm_grains": 49, "lattice_thermal_diffusivity_mm2_per_s": 0.4, "isochoric_heat_capacity_MJ_per_m3_K": 2.79, "heat_carriers": {"median_free_path_nm": 3.8, "median_speed_km_per_s": 1.7, "median_lifetime_ps": 2.4, "percent_of_heat_capacity_that_carries_half_the_heat": 2.2}, "heat_carriers_along_the_best_direction": {"median_speed_km_per_s": 1.3, "median_lifetime_ps": 2.3, "percent_of_heat_capacity_that_carries_half_the_heat": 1.4}, "heat_carriers_along_the_worst_direction": {"median_speed_km_per_s": 1.1, "median_lifetime_ps": 3.5, "percent_of_heat_capacity_that_carries_half_the_heat": 0.47}, "frequency_below_which_heat_is_carried_cm-1": {"50%": 46, "90%": 146}, "percent_of_heat_by_frequency_cm-1": {"0 to 20": 13, "20 to 40": 30, "40 to 60": 24, "60 to 80": 11, "80 to 100": 3, "100 to 120": 4, "120 to 140": 3, "140 to 160": 4, "160 to 180": 2, "180 to 200": 2, "over 200": 5}, "percent_of_heat_by_branch": {"1": 14, "2": 16, "3": 22, "4": 9, "5": 7, "6": 9, "7 to 54": 24}, "modes_that_carry_the_most_heat": [{"branch": 3, "at": "q = (1/9, 0, 0)", "equivalent_wavevectors": 6, "frequency_cm-1": 32, "speed_km_per_s": 3.9, "lifetime_ps": 7.2, "percent_of_heat": 6.9}, {"branch": 3, "at": "q = (1/9, 0, 1/5)", "equivalent_wavevectors": 12, "frequency_cm-1": 37, "speed_km_per_s": 3.5, "lifetime_ps": 2.9, "percent_of_heat": 3.6}, {"branch": 2, "at": "q = (1/9, 0, 1/5)", "equivalent_wavevectors": 12, "frequency_cm-1": 18, "speed_km_per_s": 1.8, "lifetime_ps": 9.9, "percent_of_heat": 3.2}, {"branch": 2, "at": "q = (1/9, 0, 0)", "equivalent_wavevectors": 6, "frequency_cm-1": 15, "speed_km_per_s": 1.9, "lifetime_ps": 11, "percent_of_heat": 2.5}, {"branch": 1, "at": "q = (1/9, 0, 1/5)", "equivalent_wavevectors": 12, "frequency_cm-1": 14, "speed_km_per_s": 1.4, "lifetime_ps": 13, "percent_of_heat": 2.4}, {"branch": 3, "at": "q = (0, 0, 1/5)", "equivalent_wavevectors": 2, "frequency_cm-1": 18, "speed_km_per_s": 2.7, "lifetime_ps": 17, "percent_of_heat": 2.1}, {"branch": 2, "at": "q = (1/9, 1/9, 0)", "equivalent_wavevectors": 6, "frequency_cm-1": 25, "speed_km_per_s": 1.9, "lifetime_ps": 13, "percent_of_heat": 2.0}, {"branch": 6, "at": "q = (1/9, 1/9, 0)", "equivalent_wavevectors": 6, "frequency_cm-1": 54, "speed_km_per_s": 3.5, "lifetime_ps": 3.0, "percent_of_heat": 1.7}], "heat_capacity_weighted_anharmonic_linewidth_percent_of_frequency": 7.3, "that_linewidth_without_four_phonon_scattering_percent": 4.5, "cubic_forces_at_classical_thermal_displacements_percent_of_harmonic": 28, "four_phonon_percent_of_heat_carrying_phonons_scattering": 25, "tunnelling_percent_of_conductivity": 34}, "structure": {"cell": {"a": 5.334, "c": 10.361}, "sites": [["Ag", "2b", 0, 0, 0], ["Ni", "2c", "1/3", "2/3", 0.25], ["Ir", "2d", "2/3", "1/3", 0.25], ["F", "12i", -0.0001, 0.3557, 0.6482]], "relaxed_in": "r²SCAN+U (U = 2.4 eV on Ni)", "starting_structure": "a calculated one from the Alexandria database"}, "ground_state": {"method": "r²SCAN+U", "program": "dft", "energy_above_hull_meV_per_atom": 51, "magnetic_order": "antiferromagnetic", "kind_of_order_is_decided_in_this_method": false}, "notes_on_the_results": {"notes": ["The conductivity would be 24% higher without four-phonon scattering, and unchanged in the relaxation-time approximation.", "Our own correction for the longest sound waves, which phono3py's mesh samples poorly, gives 7% of the conductivity.", "The grains' walls are taken to scatter every phonon. The conductivity in grains includes 0.38 W/(m K) of tunnelling, which was calculated again with the walls' scattering added to the modes' widths. The values by axis within one grain include tunnelling.", "Tunnelling isn't calculated again for the mean values without four-phonon scattering and with one isotope of each element, but is held at 0.38 W/(m K).", "By the fitted force constants, the lowest optical mode at Γ is 40 cm⁻¹, moving the atoms mostly perpendicular to c, with 54% of its kinetic energy on Ir, 31% on F and 15% on Ni; and the lowest mode of the waves that double the cell, at A, is 26 cm⁻¹, moving the atoms mostly perpendicular to c, with 44% of its kinetic energy on Ir, 26% on F, 17% on Ag and 13% on Ni. Under 40 cm⁻¹ the fit can be off by tens of cm⁻¹, and can hide a weak instability. A mode can be low because its atoms are heavy, so these shares needn't show which atom is held most loosely.", "At 600 K its phonons are strongly damped. Heat then also shifts their frequencies, which is left out, and can change the value by a third or more.", "A separate calculation of its harmonic spectrum, by frozen waves, found no imaginary mode at its own wavevectors.", "The remaining notes are on the crystal's structure and ground state.", "The magnetic order is undecided, since the lowest states are too close to rank with confidence.", "The gap depends on the order: in r²SCAN+U and on the same k-points, another state, with a net moment of 2.0 μB per formula unit, has a gap that is 0.05 eV narrower."]}, "run_times": {"this_property": ["Drawing of randomly displaced supercells: 2 s on 4 vCPUs (Intel Xeon).", "r²SCAN+U single point, 76 runs (spin-polarised): from 11 s (54 atoms, 4 k-points) to 72 s (90 atoms, 2×2×2 k-mesh) on 16 vCPUs (AMD EPYC), summing to 35 min.", "r²SCAN+U single point, 6 runs (54 atoms, 3 k-points, spin-polarised): 29 to 40 s each on 4 vCPUs (AMD EPYC), summing to 3.8 min.", "PBEsol+U single point, 2 runs (18 atoms, spin-polarised): 19 s (48 k-points) and 31 s (196 k-points) on 4 vCPUs (AMD EPYC).", "PBEsol+U relaxation (18 atoms, 48 k-points, spin-polarised, 5 steps): 27 s on 4 vCPUs (AMD EPYC).", "PBEsol+U single point with band energies (18 atoms, 196 k-points, bands at 35 k-points, spin-polarised): 21 s on 16 vCPUs (AMD EPYC).", "PBEsol+U single point with band energies (18 atoms, 196 k-points, bands at 3 k-points, spin-polarised): 36 s on 4 vCPUs (AMD EPYC).", "PBEsol+U DFPT permittivity and Born charges with their ground state (18 atoms, 75 k-points, further k-points of its own for the field's response, spin-polarised): 57 s on 16 vCPUs (AMD EPYC).", "phono3py and FourPhonon, phonon Boltzmann transport with three-phonon scattering and randomly sampled four-phonon processes, after a fit of force constants to given forces (18 atoms, 405 three-phonon q-points): 5.1 min on 16 vCPUs (AMD EPYC).", "Together these used 11 vCPU-hours."]}}